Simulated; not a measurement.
{"formula": "InSe", "space_group": "R3m", "property": "point defect", "of": {"defect": "I on Se's site", "site": ["Se", "3a", 0, 0, 0.2832]}, "method": {"name": "r²SCAN+rVV10 supercell at one k-point, searched from several starting structures in PBEsol, corrected for its size, and set against HSE06's band edges, with the energies of the states that are stable or nearly so from a larger supercell of 128 atoms", "program": "VASP 6.6.1, with our DFT code for the band edges and the permittivity, and pydefect 0.10.1 for the correction", "known_error": "Twenty donors' levels were 0.15 eV from measured ones on average, but the seven deeper than 0.1 eV were 0.4 off and the worst 1.4; formation energies were 0.5 eV off for Schottky and Frenkel pairs, nearly all in halides, and a like calculation of neutral oxygen vacancies was 0.8 eV off; those tests had no larger supercell."}, "notes": ["I₂ is taken as no richer than at 1000 K and 1 bar, and all else is at 0 K.", "A DX centre isn't ruled out, since the search has missed that deep state of charge −1 in other such donors. Only the nearest neighbours are listed, so longer bonds may be left out. An element's sites are numbered in the order in which the structure lists them."], "caution": "The crystal's structure or ground state is in some doubt; see the notes after the results.", "values": {"host_band_gap_eV": 1.15, "stable_charges": [1, 0], "transition_levels": [{"charges": "+1/0", "above_valence_band_eV": 1.13, "below_conduction_band_eV": 0.02, "kind": "shallow donor"}], "formation_energy_with_fermi_level_at_valence_band_top_eV": {"+1": 0.12, "0": 1.25, "-1": 2.74}, "formation_energy_with_fermi_level_in_mid_gap_eV": 0.7, "growth_for_these_energies": {"favours_the_defect": "most", "chemical_potentials_from_elements_at_0_K_eV": {"I": -1.06, "Se": -1.31}, "in_equilibrium_with": ["I₂ gas at 1000 K and 1 bar", "elemental In"]}}, "structure": {"cell": {"a": 4.019, "c": 25.252}, "sites": [["In", "3a", 0, 0, 0], ["In", "3a", 0, 0, 0.1103], ["Se", "3a", 0, 0, 0.2832], ["Se", "3a", 0, 0, 0.4938]], "relaxed_in": "r²SCAN+rVV10", "starting_structure": "a calculated one from the Materials Project"}, "ground_state": {"method": "r²SCAN+rVV10", "program": "our DFT code", "energy_above_hull_meV_per_atom": 0, "magnetic_order": "none"}, "notes_on_the_results": {"notes": ["Charges from +1 to −1 were calculated, in a supercell of 48 atoms whose images lie 11.9 Å apart. There, at one mean-value k-point, away from Γ, VASP relaxed 18 defect structures with PBEsol, and then, with r²SCAN+rVV10, the best at each charge that the defect held. A relaxation stops, often at its first step in the second functional, once it is predicted to gain under 4 meV more in the first or 8 meV in the second, and that gain is counted. One that runs out of steps may have up to 50 meV left. The size correction (after Kumagai and Oba) uses a static permittivity of 7.6 to 10.7 by axis. Each of two sites of Se had its own search through the charges. The numbers here are for the site Se1, on which the defect costs least in r²SCAN+rVV10, to within 0.05 eV, at a charge of +1.", "Aligned by the mean electrostatic potential, HSE06's valence-band top lies 0.18 eV below r²SCAN+rVV10's, and its conduction-band bottom 0.18 eV above r²SCAN+rVV10's, whose gap is 0.79 eV with the supercell's settings. Unless it is said below, a deep level stays put while those edges move, so its depth changes by that edge's shift.", "With r²SCAN+rVV10, VASP also relaxed the states that are stable or nearly so in a larger supercell, of 128 atoms whose images lie 16.1 Å apart, and corrected them likewise. That changed their energies by +0.04 eV at +1, +0.01 eV at 0 and +0.09 eV at −1. The results include those changes, while the structures and any other state's energy are the first cell's. Counting from the valence-band top, the first cell alone gave (+1/0) shallow, about 0.019 eV from the conduction-band bottom by a hydrogen-like model.", "The level (+1/0) is shallow: no deeper state of its electron was found by a search that began in PBEsol, and a hydrogen-like model with a calculated band mass of 0.13 free-electron masses binds it by roughly 0.019 eV. No negative state was found to be stable in the gap (though the crossing (+1/−1) lies only 0.16 eV inside the conduction band).", "At a charge of +1, it has 3 In at 2.95 Å, where Se had 3 In at 2.64 Å.", "At a charge of −1 it or the atoms near it can rearrange, but the best such structure that was found misses being stable by 0.34 eV where it comes nearest: it has 2 In at 2.87 Å, where Se had 3 In at 2.64 Å, and one In atom has moved 1.4 Å away from the defect's site.", "The levels on the other site are only for information, and are from r²SCAN+rVV10's energies in the first supercell, counted from HSE06's valence-band top. On Se2 it costs 0.01 eV more in mid-gap, and has (+1/0) shallow, about 0.019 eV from the conduction-band bottom by a hydrogen-like model.", "The remaining notes are on the crystal's structure and ground state.", "At its size, the gap in r²SCAN+rVV10 is typically 20 to 40% too narrow, by our tests, and can be under half the real one."]}, "run_times": {"this_property": ["Our DFT code, r²SCAN single point, 2 runs (4 atoms): 4 s (100 k-points) and 9 s (392 k-points) on 4 vCPUs (AMD EPYC).", "Our DFT code, r²SCAN single point with band energies, 3 runs (4 atoms): from 7 s (196 k-points, bands at 4 k-points) to 11 s (242 k-points, bands at 150 k-points) on 4 vCPUs (AMD EPYC), summing to 26 s.", "Our DFT code, HSE06 single point (4 atoms, 196 k-points): 27 s on 16 vCPUs (AMD EPYC).", "Our DFT code, r²SCAN DFPT Γ-point phonons, permittivity and Born charges with their ground state (4 atoms, 242 k-points, further k-points of its own for the field's response): 24 s on 16 vCPUs (AMD EPYC).", "pydefect, finite-size charge corrections, 18 runs: 2 to 3 s each on 4 vCPUs, summing to 37 s.", "Its runs, timed or not, include those on the perfect crystal, and any on an element, but not those behind its hull of competing phases."]}}